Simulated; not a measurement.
{"series": "Capture at the (0/-1) level of P_N in wurtzite GaN, alone and with a neighbouring defect", "what_changes": "the neighbour", "about": "These values are gathered from the members' own records, and the series may have further members that aren't given here. A pair of members is compared in the methods that have both. The methods disagree on it if two put it in opposite orders, each by more than any stated margin, and it's otherwise too close to tell if one is within that margin. Signs are counted likewise. A percentage is null where the mean size is within the margin. Agreement between methods doesn't show that they're right.", "quantities": [{"quantity": "the level above the valence band, in eV", "methods_and_checks": ["DFT, in supercells of 120 to 224 sites, with the screened hybrid HSE06, r²SCAN with 1/ε∞ of exact exchange (DD-r²SCAN), the middle-range hybrid HISS and plain r²SCAN. Each has its own band edges and its own curves, along the line between the two charges' minima. A small v is a vacancy. HSE06's levels passed their lab check, missing 55 measured ones, mostly in Si, Ge and GaN, by 0.13 eV on average (10% of the gap), while HISS's and r²SCAN's failed it. HSE06's differences within a host missed by 0.14 eV, nearly their own mean size, its only three in oxides were about 0.4 eV too shallow, and no gate oxide or silicon nitride was checked."], "members": [{"member": "P_N–v_N", "HSE06": 2.84, "DD-r²SCAN": 3.12, "HISS": 3.3, "r²SCAN": 2.28}, {"member": "Li_Ga–P_N", "note": "0 is never the stable charge. Its own record has further notes.", "HSE06": 1.23, "HISS": 1.44, "r²SCAN": 0.53}, {"member": "Be_Ga–P_N", "HSE06": 1.14, "DD-r²SCAN": 1.36, "HISS": 1.43, "r²SCAN": 0.72}, {"member": "P_N–N_i", "note": "Its own record has further notes. At the charge 0 the two parts aren't bonded to each other, but lie on opposite sides of one Ga. At the charge -1 the two parts aren't bonded to each other, but lie on opposite sides of one Ga.", "DD-r²SCAN": 2.75, "HISS": 2.89, "r²SCAN": 1.95}, {"member": "P_N–F_i", "note": "0 is never the stable charge.", "HSE06": 1.21, "DD-r²SCAN": 1.38, "r²SCAN": 0.73}, {"member": "Mg_Ga–P_N", "note": "Its own record has further notes.", "HSE06": 1.07, "DD-r²SCAN": 1.3, "HISS": 1.38, "r²SCAN": 0.65}, {"member": "Ca_Ga–P_N", "note": "Its own record has further notes.", "HSE06": 1.1, "DD-r²SCAN": 1.35, "HISS": 1.45, "r²SCAN": 0.65}, {"member": "Mn_Ga–P_N", "note": "Its own record has further notes.", "HSE06": 2.32, "HISS": 2.48, "r²SCAN": 2.06}, {"member": "Fe_Ga–P_N", "HSE06": 2.59, "DD-r²SCAN": 2.92, "HISS": 2.71, "r²SCAN": 2.26}, {"member": "Cd_Ga–P_N", "note": "Its own record has further notes.", "HSE06": 1.29, "DD-r²SCAN": 1.51, "HISS": 1.58}]}, {"quantity": "the mean of the two charges' relaxation energies, in eV", "methods_and_checks": ["DFT, in supercells of 120 to 224 sites, with the screened hybrid HSE06, r²SCAN with 1/ε∞ of exact exchange (DD-r²SCAN), the middle-range hybrid HISS and plain r²SCAN. Each has its own band edges and its own curves, along the line between the two charges' minima. A small v is a vacancy. These missed their lab check: 20 in HSE06, mostly in GaN, were too large by 0.17 eV on average (53% of their mean), as an offset and not a factor, though changes within a host were good to 28%."], "members": [{"member": "P_N–v_N", "HSE06": 0.69, "DD-r²SCAN": 0.73, "HISS": 0.8, "r²SCAN": 0.64}, {"member": "Li_Ga–P_N", "note": "0 is never the stable charge. Its own record has further notes.", "HSE06": 1.45, "DD-r²SCAN": 1.53, "HISS": 1.84, "r²SCAN": 1.17}, {"member": "Be_Ga–P_N", "HSE06": 0.56, "DD-r²SCAN": 0.59, "HISS": 0.69, "r²SCAN": 0.44}, {"member": "P_N–N_i", "note": "Its own record has further notes. At the charge 0 the two parts aren't bonded to each other, but lie on opposite sides of one Ga. At the charge -1 the two parts aren't bonded to each other, but lie on opposite sides of one Ga.", "HSE06": 0.72, "DD-r²SCAN": 0.74, "HISS": 0.78, "r²SCAN": 0.67}, {"member": "P_N–F_i", "note": "0 is never the stable charge. r²SCAN's rests on an extended curve.", "HSE06": 0.84, "DD-r²SCAN": 0.85, "HISS": 0.97}, {"member": "Mg_Ga–P_N", "note": "Its own record has further notes.", "HSE06": 0.5, "DD-r²SCAN": 0.53, "HISS": 0.6, "r²SCAN": 0.41}, {"member": "Ca_Ga–P_N", "note": "Its own record has further notes.", "HSE06": 0.54, "DD-r²SCAN": 0.56, "HISS": 0.6, "r²SCAN": 0.44}, {"member": "Mn_Ga–P_N", "note": "Its own record has further notes.", "HSE06": 0.51, "DD-r²SCAN": 0.51, "HISS": 0.54}, {"member": "Fe_Ga–P_N", "HSE06": 0.45, "DD-r²SCAN": 0.47, "HISS": 0.5}, {"member": "Cd_Ga–P_N", "note": "Its own record has further notes.", "DD-r²SCAN": 0.41}]}, {"quantity": "the classical barrier to capturing an electron, in eV, where the level is in the gap and the curves give one under 2.5", "methods_and_checks": ["DFT, in supercells of 120 to 224 sites, with the screened hybrid HSE06, r²SCAN with 1/ε∞ of exact exchange (DD-r²SCAN), the middle-range hybrid HISS and plain r²SCAN. Each has its own band edges and its own curves, along the line between the two charges' minima. A small v is a vacancy. These missed their lab check: half of 16 in HSE06 were 0.12 to 2.3 eV where the measured activation energy is under 0.09, so a high one doesn't show that the real capture is slow."], "members": [{"member": "P_N–v_N", "HSE06": 0.04, "DD-r²SCAN": 0.01, "HISS": 0.0}, {"member": "Li_Ga–P_N", "note": "0 is never the stable charge. Its own record has further notes.", "HSE06": 0.01, "DD-r²SCAN": 0.0, "HISS": 0.0, "r²SCAN": 0.01}, {"member": "Be_Ga–P_N"}, {"member": "P_N–N_i", "note": "Its own record has further notes. At the charge 0 the two parts aren't bonded to each other, but lie on opposite sides of one Ga. At the charge -1 the two parts aren't bonded to each other, but lie on opposite sides of one Ga.", "HSE06": 0.0, "DD-r²SCAN": 0.01, "HISS": 0.05, "r²SCAN": 0.02}, {"member": "P_N–F_i", "note": "0 is never the stable charge."}, {"member": "Mg_Ga–P_N", "note": "Its own record has further notes."}, {"member": "Ca_Ga–P_N", "note": "Its own record has further notes."}, {"member": "Mn_Ga–P_N", "note": "Its own record has further notes.", "HSE06": 0.07, "r²SCAN": 0.01}, {"member": "Fe_Ga–P_N", "note": "HSE06's, DD-r²SCAN's and HISS's rest on an extended curve.", "HSE06": 0.02, "DD-r²SCAN": 0.06, "r²SCAN": 0.06}, {"member": "Cd_Ga–P_N", "note": "Its own record has further notes."}]}, {"quantity": "the classical barrier to capturing a hole, in eV, where the level is in the gap and the curves give one under 2.5", "methods_and_checks": ["DFT, in supercells of 120 to 224 sites, with the screened hybrid HSE06, r²SCAN with 1/ε∞ of exact exchange (DD-r²SCAN), the middle-range hybrid HISS and plain r²SCAN. Each has its own band edges and its own curves, along the line between the two charges' minima. A small v is a vacancy. These missed their lab check: half of 16 in HSE06 were 0.12 to 2.3 eV where the measured activation energy is under 0.09, so a high one doesn't show that the real capture is slow."], "members": [{"member": "P_N–v_N"}, {"member": "Li_Ga–P_N", "note": "0 is never the stable charge. Its own record has further notes. HSE06's is not found, as the level stops moving."}, {"member": "Be_Ga–P_N", "note": "HSE06's, DD-r²SCAN's, HISS's and r²SCAN's rest on an extended curve.", "r²SCAN": 0.09}, {"member": "P_N–N_i", "note": "Its own record has further notes. At the charge 0 the two parts aren't bonded to each other, but lie on opposite sides of one Ga. At the charge -1 the two parts aren't bonded to each other, but lie on opposite sides of one Ga. HSE06's, DD-r²SCAN's and r²SCAN's rest on an extended curve."}, {"member": "P_N–F_i", "note": "0 is never the stable charge. HSE06's, DD-r²SCAN's and r²SCAN's rest on an extended curve.", "r²SCAN": 0.03}, {"member": "Mg_Ga–P_N", "note": "Its own record has further notes. DD-r²SCAN's, HISS's and r²SCAN's rest on an extended curve.", "r²SCAN": 0.07}, {"member": "Ca_Ga–P_N", "note": "Its own record has further notes. HSE06's, DD-r²SCAN's, HISS's and r²SCAN's rest on an extended curve.", "r²SCAN": 0.06}, {"member": "Mn_Ga–P_N", "note": "Its own record has further notes."}, {"member": "Fe_Ga–P_N", "note": "HSE06's is over 2.5."}, {"member": "Cd_Ga–P_N", "note": "Its own record has further notes."}]}]}